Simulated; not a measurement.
{"formula": "Tl3Bi2ScTe6", "space_group": "C2/m", "property": "orbital make-up of the electronic states", "method": {"name": "r²SCAN+rVV10, with Löwdin's projections of the states", "program": "our DFT code", "known_error": "In our tests on 61 crystals, our DFT code and VASP agreed within 0.05 eV on a centre and 1 point on a share nine times in ten, but another choice of orbitals often changes a share by 10 to 60% of itself, and typically moves a centre by 0.1 eV, or by 0.3 for an early metal's d and 0.7 for a metal's p."}, "notes": ["Our DFT code projects the states on free atoms' orbitals, made orthogonal by Löwdin's method, and our own script averages over energy, so counts and shares are approximate.", "A shell's centre is the mean energy of the middle 80% of its filled states, over all its element's atoms, and its marks are the means around their 10% and 90% points. Its count includes its share of the bonds, so a formally empty shell has one too.", "Energies are from the valence-band top, and states are counted down to −17 eV. A shell may have gaps between its marks, so its centre is a mean and needn't be a level. Weight in a distant band can pull a mark far out, and the centre too.", "The shares of the highest filled and the lowest empty state are means over any states that are degenerate with them. Those within 0.3 eV can differ, since a flatter band nearby can outweigh that state.", "The rest of the states lies in shells that aren't named, such as most elements' outer s, or in no orbital, as between the atoms. Most metals' empty p shells aren't projected on, so their neighbours' counts and shares take in part of that weight.", "The d shell of Sc is wide enough to take in part of the neighbours' states, so its weight in the filled states can be too high.", "These states are calculated without spin–orbit coupling, which would split Bi 6p, Te 5p and Tl 6p, and could mix or swap the make-up of the band edges.", "The remaining notes are on the crystal's structure and ground state.", "The ground state's two gaps alone don't show whether spin–orbit coupling has inverted the bands.", "Without spin–orbit coupling, the gap in r²SCAN+rVV10 of a compound of Pb, Bi or Po can be far wider than the real one, as it is in PbTe and Bi₂Te₃.", "With spin–orbit coupling a gap in r²SCAN+rVV10 is usually too narrow, unless the bands are inverted, so it needn't be nearer the real one than the gap without."], "values": {"filled_shells": {"Tl 6s": {"electrons_per_atom": 1.9, "centre_eV": -5.26, "lower_mark_eV": -6.5, "upper_mark_eV": -1.3}, "Tl 6p": {"electrons_per_atom": 1.1, "centre_eV": null, "lower_mark_eV": null, "upper_mark_eV": -1.5}, "Bi 6s": {"electrons_per_atom": 2.0, "centre_eV": -11.12, "lower_mark_eV": -13.1, "upper_mark_eV": -5.0}, "Bi 6p": {"electrons_per_atom": 2.5, "centre_eV": null, "lower_mark_eV": null, "upper_mark_eV": -2.1}, "Sc 3d": {"electrons_per_atom": 1.6, "centre_eV": -2.28, "lower_mark_eV": null, "upper_mark_eV": -1.0}, "Te 5s": {"electrons_per_atom": 1.8, "centre_eV": -11.02, "lower_mark_eV": -12.4, "upper_mark_eV": -8.4}, "Te 5p": {"electrons_per_atom": 4.4, "centre_eV": -2.49, "lower_mark_eV": -5.0, "upper_mark_eV": -1.1}}, "shares_within_0.3_eV_of_the_valence_band_top_percent": {"Te 5p": 61, "Tl 6s": 20, "Bi 6p": 8, "Sc 3d": 4, "Te 5s": 3, "Tl 6p": 2, "the rest": 1}, "shares_within_0.3_eV_of_the_conduction_band_bottom_percent": {"Bi 6p": 37, "Tl 6p": 23, "Sc 3d": 20, "Te 5p": 10, "Te 5s": 7, "Tl 6s": 1, "the rest": 4}, "shares_of_the_highest_filled_state_percent": {"Te 5p": 59, "Tl 6s": 17, "Bi 6p": 17, "Te 5s": 5, "Tl 6p": 1, "the rest": 1}, "shares_of_the_lowest_empty_state_percent": {"Tl 6p": 47, "Bi 6p": 26, "Te 5s": 13, "Te 5p": 10, "the rest": 4}}, "structure": {"cell": {"a": 7.68, "b": 13.301, "c": 8.305, "beta": 107.93}, "sites": [["Tl", "2a", 0, 0, 0], ["Tl", "4g", 0, 0.3283, 0], ["Bi", "4h", 0, 0.1656, 0.5], ["Sc", "2d", 0, 0.5, 0.5], ["Te", "4i", 0.2563, 0, 0.7178], ["Te", "8j", 0.2298, 0.3415, 0.7154]], "relaxed_in": "r²SCAN+rVV10", "starting_structure": "a calculated one from the Alexandria database"}, "ground_state": {"method": "r²SCAN+rVV10", "program": "our DFT code", "energy_above_hull_meV_per_atom": 4, "magnetic_order": "none"}, "notes_on_the_results": {"notes": ["Part of Tl 6p lies far down, among the s bands, which pull its lower mark down to −11.5 eV, and can pull its centre too, which comes out at −4.34 eV, so neither is given as a value.", "Part of Bi 6p lies far down, among the s bands, which pull its lower mark down to −9.4 eV, and can pull its centre too, which comes out at −3.97 eV, so neither is given as a value.", "Part of Sc 3d lies far down, among the s bands, which pull its lower mark down to −6.9 eV, so that isn't given as a value."]}, "run_times": {"this_property": ["Our DFT code, r²SCAN+rVV10 single point with density of states (12 atoms, 100 k-points, 567-point k-mesh for the density of states): 91 s on 16 vCPUs (Intel Xeon)."]}}